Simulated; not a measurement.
{"formula": "Ca5Pt3", "space_group": "I4/mcm", "property": "surface energy and work function", "of": {"face": "(1 0 0)", "termination": "Ca, with Pt at 0.63 Å beneath it as cut"}, "method": {"name": "r²SCAN on a slab", "program": "dft", "known_error": "In our r²SCAN tests, work functions were 0.2 eV too low on average and up to 0.7 (37 faces of 16 crystals), and five elements' mean surface energies within 21% of measurement; compounds' are untested."}, "notes": ["The surface stress is rough: in our test on one face of a metal, it went from 0.8 to 1.9 N/m with the mesh and the thickness.", "The cut breaks 23.6 Ca–Pt (3.05 to 3.45 Å) and 17.7 Ca–Ca (3.32 to 3.74 Å) bonds per nm², for the two new faces together.", "The slab is bare and stoichiometric. A learned potential (PET-OMat) chose its cut and starting positions, from which r²SCAN relaxed it, with its middle held. A reconstruction may have been missed, and no other thickness was tried.", "The values leave out spin–orbit coupling."], "caution": "The crystal's structure or ground state is in some doubt; see the notes after the results.", "structure": {"cell": {"a": 11.405, "c": 5.957}, "sites": [["Ca", "4b", 0, 0.5, 0.25], ["Ca", "16k", 0.0833, 0.2107, 0], ["Pt", "4a", 0, 0, 0.25], ["Pt", "8h", 0.1553, 0.6553, 0]], "relaxed_in": "r²SCAN", "starting_structure": "a calculated one from the Materials Project", "slab": {"atoms": 32, "thickness_A": 11.4, "surface_cell": {"a": 5.96, "b": 11.4, "gamma": 90.0}}}, "values": {"surface_energy_J_per_m2": 0.88, "work_function_eV": 3.07, "tensile_surface_stress_averaged_over_directions_N_per_m": -0.3, "outer_atoms_move_out_from_slab_middle_A": {"Ca": -0.03}}, "ground_state": {"method": "r²SCAN", "program": "dft", "energy_above_hull_meV_per_atom": 33, "magnetic_order": "none"}, "notes_on_the_results": {"notes": ["The remaining notes are on the crystal's structure and ground state.", "Another structure of this formula, one built by analogy with a form of Ca₅Zn₃, in space group I4/mcm too but with its atoms arranged differently, lies 26 meV per atom below the crystal."]}, "run_times": {"this_property": ["The learned potential PET-OMat, first guess at the structure, which DFT may not use (16 atoms): 10 s on 4 vCPUs (Intel Xeon).", "The learned potential PET-OMat, screening and relaxations of candidate slabs, 3 runs (at most 112 atoms): from 78 s (1 face) to 6.8 min (12 faces) on 16 vCPUs (AMD EPYC), summing to 9.8 min.", "r²SCAN relaxation in a fixed cell, 6 runs (cell with vacuum): from 40 s (32 atoms, 28 k-points, 4 steps) to 4.0 min (64 atoms, 20 k-points, 6 steps) on 16 vCPUs (AMD EPYC), summing to 11 min.", "r²SCAN single point, 11 runs: from 53 s (32 atoms, 50 k-points, cell with vacuum) to 2.8 min (64 atoms, 35 k-points, cell with vacuum) on 16 vCPUs (AMD EPYC), summing to 16 min.", "Together these used 9.9 vCPU-hours.", "These runs were for 6 cuts of its faces together."]}}